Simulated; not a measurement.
{"formula": "RuGa3", "space_group": "P4_2/mnm", "property": "vacancy", "of": {"defect": "Ga vacancy", "site": ["Ga", "4c", 0, 0.5, 0], "charge": 0}, "method": {"name": "r²SCAN supercell, relaxed in a fixed cell", "program": "dft", "known_error": "In 25 pure metals the vacancy's energy was 0.3 eV from the measured one on average and up to 1.1 eV off, and five vacancies other than O's in compounds with a gap were 0.2 to 1.1 eV too low; no alloy or metallic compound was checked, and of magnetic compounds only two oxides, whose O vacancies were 0.3 and 0.9 eV too high."}, "notes": ["It is in a supercell of 64 atoms that repeats every 11.3 Å.", "In the compound the chemical potential of Ga is at most its element's, and wherever it is lower, the vacancy costs less by as much.", "Only the neutral defect was calculated, though in a crystal with a gap a charged one may cost less.", "An element's sites are numbered in the order in which the structure lists them.", "The remaining notes are on the crystal's structure and ground state.", "In an intermetallic compound, boride, carbide or silicide of a transition metal, the gap in r²SCAN can be too wide as well as too narrow."], "structure": {"cell": {"a": 6.461, "c": 6.727}, "sites": [["Ru", "4f", 0.1598, 0.1598, 0], ["Ga", "4c", 0, 0.5, 0], ["Ga", "8j", 0.3455, 0.3455, 0.2655]], "relaxed_in": "r²SCAN", "starting_structure": "a measured one from the Crystallography Open Database"}, "values": {"formation_energy_with_its_atom_put_in_its_element_eV": 2.79, "the_same_with_no_atom_moved_eV": 2.94, "element_as": "α-Ga (space group Cmce)", "change_of_net_moment_muB": 1.0}, "ground_state": {"method": "r²SCAN", "program": "dft", "energy_above_hull_meV_per_atom": 0, "magnetic_order": "none"}, "notes_on_the_results": {"notes": ["Of the sites that DFT relaxed, the cheapest is Ga1.", "Relaxing moves the nearest atoms: 2 Ru by 0.08 Å outwards; 4 Ga by 0.01 Å inwards.", "The crystal's gap in r²SCAN is 0.58 eV, and the vacancy leaves 3.0 empty states in it, about 0.3 eV above the valence band (from 0.0 to 0.5 eV in this cell).", "A learned potential (PET-OMat) gave DFT its first guesses, and found no other low minimum by pushing the atoms around this vacancy. Also relaxed: Ga2, 0.25 eV higher (its largest move is Ga's 0.13 Å)."]}, "run_times": {"this_property": ["The learned potential PET-OMat, relaxations of a supercell with a vacancy (63 atoms, 2 defect positions): 50 s on 16 vCPUs (AMD EPYC).", "r²SCAN relaxation in a fixed cell, 5 runs (2×2×2 k-mesh): from 27 s (64 atoms, 4 steps) to 67 s (63 atoms, spin-polarised, 5 steps) on 16 vCPUs (AMD EPYC), summing to 3.5 min.", "r²SCAN single point, 7 runs (63 atoms, spin-polarised): from 34 s (2×2×2 k-mesh) to 1.7 min (32 k-points) on 16 vCPUs (AMD EPYC), summing to 6.0 min.", "r²SCAN single point (16 atoms, 32 k-points): 7 s on 4 vCPUs (AMD EPYC).", "Together these used 2.8 vCPU-hours.", "Its runs, timed or not, include those on the perfect crystal, but not any shared ones behind its element's energy."]}}